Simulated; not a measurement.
{"formula": "Ni2PtZn4", "space_group": "I4/mmm", "property": "electric field gradients and quadrupole couplings", "method": {"name": "r²SCAN", "program": "our DFT code", "known_error": "These runs use's own PAW data, which differ from the ground state's."}, "notes": ["The gradients are for atoms at rest. Vzz is the tensor's principal value of largest size. A coupling is the size of eQVzz/h, for the isotope's tabulated quadrupole moment Q (Stone, IAEA, INDC(NDS)-0833, 2021).", "Spin–orbit coupling is left out, which can move the gradients at and beside Pt. In our tests it moved some heavy elements' by next to nothing, and Bi's in Bi₂Se₃ by over half.", "We haven't compared a gradient at Pt with measurement, so the known error doesn't cover it."], "caution": "Some of these results are doubtful; see the notes after them.", "values": {"sites": {"Ni": {"Vzz_1e21_V_per_m2": -2.24, "asymmetry": 0.45, "isotope": "61Ni", "quadrupole_coupling_size_MHz": 8.76, "highest_NQR_line_MHz": 4.53}, "Pt": {"Vzz_1e21_V_per_m2": 7.46, "asymmetry": 0.0, "Vzz_axis": "along c"}, "Zn": {"Vzz_1e21_V_per_m2": 8.1, "asymmetry": 0.81, "isotope": "67Zn", "quadrupole_coupling_size_MHz": 23.9, "highest_NQR_line_MHz": 6.52}}}, "structure": {"cell": {"a": 5.534, "c": 6.373}, "sites": [["Ni", "4c", 0, 0.5, 0], ["Pt", "2a", 0, 0, 0], ["Zn", "8f", 0.25, 0.25, 0.25]], "relaxed_in": "r²SCAN", "starting_structure": "a calculated one from the Alexandria database"}, "ground_state": {"method": "r²SCAN", "program": "our DFT code", "energy_above_hull_meV_per_atom": 73, "magnetic_order": "none"}, "notes_on_the_results": {"notes": ["By Löwdin's projections in our DFT code, Pt's d orbitals hold 9.30 electrons, and dxy + dx²−y² − (dxz + dyz)/2 − dz² is −0.09, with z along the axis of Vzz. These counts move charge from anions to cations, so they compare only between sites with like neighbours, and to about 0.03 electron. A positive imbalance makes Vzz more positive, but uneven p orbitals, which aren't counted, often outweigh it.", "The gradient at Pt is what is left of large parts that cancel.", "The gradient at Ni is less sure than the known error says. In our repeats of gradients over 0.3 × 10²¹ V/m² that passed our other checks, our DFT code's and VASP's sizes differed by over a quarter at 17 of 48 sites of Ni, against 4% of the sites of most other elements.", "At Ni and Zn, a coarser mesh of k-points may change the gradient by up to a quarter, or by 0.04 × 10²¹ V/m² where it is small.", "Where the asymmetry is near 1, Vzz's sign and axis say little."]}, "run_times": {"this_property": ["Our DFT code, r²SCAN single point with electric field gradients (7 atoms, 16×16×16 k-mesh): 26 s on 4 vCPUs (Intel Xeon).", "Our DFT code, r²SCAN single point with electric field gradients on a coarser k-mesh as a check (7 atoms, 2,000 k-points): 11 s on 4 vCPUs (Intel Xeon).", "Our DFT code, r²SCAN single point (7 atoms, 10×10×10 k-mesh): 15 s on 4 vCPUs (AMD EPYC).", "Together these used 3.5 vCPU-minutes."]}}